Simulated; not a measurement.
{"formula": "Zr3Mn2Ga6", "space_group": "Pmmn", "property": "magnetic moments under pressure", "method": {"name": "r²SCAN, from cells of slightly less and more volume with the shape and atoms relaxed, at 0 K", "program": "dft", "known_error": "In our tests of r²SCAN on three strongly magnetic metals, the net moment's fall with pressure was within 12% of the measured one in two of them, but three times too small in YFe₂, and in 29 crystals whose d ln m/d ln V was 1 or more, another meta-GGA found no magnetic order in half, and typically differed by a factor of two in the rest."}, "notes": ["The remaining notes are on the crystal's structure and ground state.", "r²SCAN can give a metal moments that are too large, or that the real one lacks, and can choose the wrong order."], "caution": "The crystal's structure or ground state is in some doubt; see the notes after the results.", "structure": {"origin_choice": 2, "cell": {"a": 5.476, "b": 8.778, "c": 7.775}, "sites": [["Zr", "2a", 0.25, 0.25, 0.2319], ["Zr", "4e", 0.25, 0.5299, 0.6432], ["Mn", "4c", 0, 0, 0], ["Ga", "2a", 0.25, 0.25, 0.8698], ["Ga", "2b", 0.25, 0.75, 0.9215], ["Ga", "4e", 0.25, 0.5617, 0.2691], ["Ga", "4f", 0.0083, 0.25, 0.5498]], "relaxed_in": "r²SCAN", "starting_structure": "a calculated one from the Materials Project"}, "values": {"log_moment_slope_with_log_volume": 0.93, "hydrostatic_bulk_modulus_GPa": 103}, "ground_state": {"method": "r²SCAN", "program": "dft", "energy_above_hull_meV_per_atom": 0, "magnetic_order": "antiferromagnetic"}, "notes_on_the_results": {"notes": ["With 2% less and more volume (steps of 0.02 in ln V), and the shape and atoms relaxed, in the same magnetic order, the pressure changes by +2.14 and −1.98 GPa, which is a bulk modulus of 103 GPa. Each 1% of volume changes a by 0.37%, b by 0.34% and c by 0.29%.", "The integral of the spin density's size, which is 0.77 μB per atom, changes by −1.96% when squeezed and by +1.78% when stretched, so d ln m/d ln V is 0.93.", "The remaining notes are on the crystal's structure and ground state.", "A non-collinear magnetic order, of which none was calculated, is likely to be lower.", "In its magnetic order, a distortion shifts atoms by up to 0.04 Å, which is averaged out in the structure that is given."]}, "run_times": {"this_property": ["r²SCAN relaxation in a fixed cell, 8 runs (44 atoms, 120 k-points, spin-polarised): from 6.0 min (3 steps) to 10 min (5 steps) on 16 vCPUs (AMD EPYC), summing to 65 min."]}}